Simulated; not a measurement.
{"formula": "LuVO4", "space_group": "I4_1/amd", "property": "relaxed structure and ground state", "method": {"name": "r²SCANh", "program": "dft", "in_general": "The crystal is relaxed with density functional theory in a plane-wave PAW code, using r²SCANh, a hybrid of r²SCAN with a tenth of exact exchange, with spin. DFT starts from a learned potential's guess (PET-MAD or PET-OMat) where that lies near the starting structure, and from the starting structure too where the guess goes far. A few collinear magnetic orders are tried wherever a moment survives, and the relaxation keeps the starting symmetry unless such an order lowers it. All this is at 0 K, for perfectly ordered crystals, without zero-point energy, spin–orbit coupling, a Hubbard U or long-range dispersion forces. Here r²SCAN relaxes each crystal first and searches its magnetic orders. r²SCANh then relaxes it again on a coarser k-mesh, and its energy is corrected to the usual mesh by the change that r²SCAN shows between the two. That leaves an error of about 2 meV per atom in an insulator, and up to 20 in a metal. Where both functionals give a crystal no moments and a gap of over 0.15 eV, and r²SCAN shows that the coarser mesh displaces its structure, that is corrected in the same way."}, "values": {"volume_Å3_per_atom": 12.7, "density_g_per_cm3": 6.32, "band_gap_eV": 4.25, "least_direct_gap_eV": 4.25, "magnetic_order": "none"}, "structure": {"origin_choice": 2, "cell": {"a": 7.008, "c": 6.205}, "sites": [["Lu", "4a", 0, 0.75, 0.125], ["V", "4b", 0, 0.25, 0.375], ["O", "16h", 0, 0.0637, 0.2001]], "relaxed_in": "r²SCANh", "starting_structure": "a measured one from the Crystallography Open Database", "before_relaxation": {"space_group": "I4_1/amd", "origin_choice": 2, "cell": {"a": 7.023, "c": 6.23}, "sites": [["Lu", "4a", 0, 0.75, 0.125], ["V", "4b", 0, 0.25, 0.375], ["O", "16h", 0, 0.0638, 0.2039]]}}, "measured": ["Measured at 298 K: a = 7.023 Å and c = 6.230 Å (Patwe et al., American Mineralogist, 2009; COD 9013518). The relaxed volume is 0.8% smaller. In the measured cell, the relaxed fractional coordinates put every atom within 0.03 Å of its measured place."], "notes_on_the_results": {"notes": ["Relaxed LuVO₄: space group I4_1/amd, 12 atoms in the primitive cell, 12.70 Å³ per atom, 6.32 g/cm³", "Neighbours: Lu has 8 O (4 at 2.25 and 4 at 2.40 Å) [distorted LuO₈ triangular dodecahedron]. V has 4 O at 1.70 Å [VO₄ tetrahedron, angles 101 to 114°]. O has 1 V at 1.70 Å and 2 Lu at 2.25 and 2.40 Å. The shortest Lu–V distance is 3.10 Å, Lu–Lu 3.83 Å and V–V 3.83 Å.", "Formation energy: −3.267 eV per atom, from hcp Lu (space group P6_3/mmc, ferromagnetic in the lowest state that our search found in r²SCANh, unlike the real metal), bcc V (space group Im-3m) and O₂ molecules.", "Magnetism: no moments.", "r²SCAN had relaxed the crystal to 12.75 Å³ per atom.", "Band gap (r²SCANh): 4.25 eV, direct, at Γ. On this structure r²SCAN's gap is 3.38 eV, and direct."]}, "run_times": {"this_calculation": ["r²SCAN single point, 4 runs (12 atoms): from 7 s (4×4×4 k-mesh, spin-polarised) to 32 s (256 k-points) on 4 vCPUs, summing to 60 s.", "r²SCAN relaxation (12 atoms, 4×4×4 k-mesh, 5 steps): 8 s on 4 vCPUs (AMD EPYC 9R45).", "r²SCANh relaxation (12 atoms, 3×3×3 k-mesh, 5 steps): 19 s on 16 vCPUs (Intel Xeon).", "r²SCAN single point with band energies, 2 runs (12 atoms, 4×4×4 k-mesh): 7 s (bands at 4 k-points) and 10 s (bands at 60 k-points) on 4 vCPUs (AMD EPYC).", "r²SCANh single point (12 atoms, 32 k-points): 24 s on 16 vCPUs (Intel Xeon).", "Together these used 17 vCPU-minutes."]}}